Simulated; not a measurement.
{"formula": "Ca2MgMoN4", "space_group": "Pmn2_1", "property": "infrared spectrum", "method": {"name": "r²SCAN, from the harmonic vibrations at Γ and the Born charges", "program": "dft", "known_error": "In our tests of r²SCAN on 200 measured infrared and Raman lines of 41 crystals, half of the frequencies were within 1.6% and nine in ten within 7%, soft ones worst, but no intensity was compared with a measurement."}, "notes": ["By symmetry, the optical modes are 10A2, seen in Raman spectra alone; and 13A1 + 9B1 + 13B2, seen in both Raman and infrared spectra.", "Only a few kinds of bond are examined in naming a mode's motion, so it may also stretch others.", "The lines are at their harmonic, transverse frequencies. Stability away from Γ wasn't calculated. Intensities are areas, averaged over directions and for a mole of the formula as it's written. A relative one has the largest as 100, and is null where symmetry forbids the line. Brackets give the direction of the field that is absorbed. Only the main shares of the kinetic energy are given.", "The remaining notes are on the crystal's structure and ground state.", "The gap in r²SCAN is typically 20 to 30% too narrow, by our tests."], "caution": "Some of these results are doubtful; see the notes after them.", "structure": {"cell": {"a": 7.074, "b": 6.424, "c": 5.386}, "sites": [["Ca", "4b", 0.2469, 0.1761, 0], ["Mg", "2a", 0, 0.3477, 0.4823], ["Mo", "2a", 0, 0.6615, 0.973], ["N", "2a", 0, 0.3949, 0.1008], ["N", "2a", 0, 0.6385, 0.635], ["N", "4b", 0.2274, 0.8066, 0.0479]], "relaxed_in": "r²SCAN", "starting_structure": "a calculated one from the Alexandria database"}, "values": {"infrared_active_lines": 35, "strongest_line_cm-1": 625, "its_intensity_km_per_mol": 2091, "total_intensity_km_per_mol": 8345, "highest_polar_longitudinal_frequency_cm-1": 902, "lines": [{"frequency_cm-1": 113, "symmetry": "A2", "relative_intensity": null, "raman_active": true, "kinetic_energy": "Ca 48%, Mo 24%, N 22%"}, {"frequency_cm-1": 147, "symmetry": "A1 (∥ c)", "relative_intensity": 0, "raman_active": true, "kinetic_energy": "Mo 50%, Ca 28%, N 21%"}, {"frequency_cm-1": 148, "symmetry": "A2", "relative_intensity": null, "raman_active": true, "kinetic_energy": "Ca 62%, Mo 23%"}, {"frequency_cm-1": 164, "symmetry": "B2 (∥ b)", "relative_intensity": 0, "raman_active": true, "kinetic_energy": "Mo 63%, N 20%, Ca 17%"}, {"frequency_cm-1": 166, "symmetry": "B1 (∥ a)", "relative_intensity": 0, "raman_active": true, "kinetic_energy": "Ca 83%"}, {"frequency_cm-1": 182, "symmetry": "A2", "relative_intensity": null, "raman_active": true, "kinetic_energy": "Ca 65%"}, {"frequency_cm-1": 184, "symmetry": "A1 (∥ c)", "relative_intensity": 0, "raman_active": true, "kinetic_energy": "Ca 36%, Mg 30%, N 23%"}, {"frequency_cm-1": 204, "symmetry": "B2 (∥ b)", "relative_intensity": 0, "raman_active": true, "kinetic_energy": "Ca 62%, Mg 22%"}, {"frequency_cm-1": 208, "symmetry": "A2", "relative_intensity": null, "raman_active": true, "kinetic_energy": "Ca 56%, Mg 28%"}, {"frequency_cm-1": 212, "symmetry": "B1 (∥ a)", "relative_intensity": 2, "raman_active": true, "kinetic_energy": "Ca 90%"}, {"frequency_cm-1": 219, "symmetry": "A1 (∥ c)", "relative_intensity": 17, "raman_active": true, "kinetic_energy": "Ca 63%, Mo 21%"}, {"frequency_cm-1": 225, "symmetry": "B1 (∥ a)", "relative_intensity": 0, "raman_active": true, "kinetic_energy": "Ca 55%, Mo 15%"}, {"frequency_cm-1": 250, "symmetry": "B2 (∥ b)", "relative_intensity": 1, "raman_active": true, "kinetic_energy": "Ca 49%, N 30%"}, {"frequency_cm-1": 271, "symmetry": "B1 (∥ a)", "relative_intensity": 24, "raman_active": true, "kinetic_energy": "Mg 70%"}, {"frequency_cm-1": 280, "symmetry": "A2", "relative_intensity": null, "raman_active": true, "kinetic_energy": "Mg 42%, Ca 38%"}, {"frequency_cm-1": 284, "symmetry": "B2 (∥ b)", "relative_intensity": 15, "raman_active": true, "kinetic_energy": "Ca 44%, Mo 35%"}, {"frequency_cm-1": 287, "symmetry": "A1 (∥ c)", "relative_intensity": 0, "raman_active": true, "kinetic_energy": "Ca 54%, Mg 24%"}, {"frequency_cm-1": 297, "symmetry": "B2 (∥ b)", "relative_intensity": 0, "raman_active": true, "kinetic_energy": "Ca 51%, Mg 35%"}, {"frequency_cm-1": 311, "symmetry": "A1 (∥ c)", "relative_intensity": 0, "raman_active": true, "kinetic_energy": "Mg 45%, Ca 40%"}, {"frequency_cm-1": 324, "symmetry": "A2", "relative_intensity": null, "raman_active": true, "kinetic_energy": "N 82%"}, {"frequency_cm-1": 335, "symmetry": "B2 (∥ b)", "relative_intensity": 0, "raman_active": true, "kinetic_energy": "Mg 62%, Ca 23%"}, {"frequency_cm-1": 338, "symmetry": "A1 (∥ c)", "relative_intensity": 13, "raman_active": true, "kinetic_energy": "Mg 53%, Ca 34%"}, {"frequency_cm-1": 345, "symmetry": "B1 (∥ a)", "relative_intensity": 0, "raman_active": true, "kinetic_energy": "N 90%"}, {"frequency_cm-1": 371, "symmetry": "A2", "relative_intensity": null, "raman_active": true, "kinetic_energy": "N 86%"}, {"frequency_cm-1": 376, "symmetry": "A1 (∥ c)", "relative_intensity": 6, "raman_active": true, "kinetic_energy": "N 77%"}, {"frequency_cm-1": 384, "symmetry": "B1 (∥ a)", "relative_intensity": 0, "raman_active": true, "kinetic_energy": "N 86%"}, {"frequency_cm-1": 391, "symmetry": "B2 (∥ b)", "relative_intensity": 0, "raman_active": true, "kinetic_energy": "N 54%, Mg 30%"}, {"frequency_cm-1": 429, "symmetry": "A1 (∥ c)", "relative_intensity": 5, "raman_active": true, "kinetic_energy": "N 82%"}, {"frequency_cm-1": 456, "symmetry": "B2 (∥ b)", "relative_intensity": 22, "raman_active": true, "kinetic_energy": "N 90%"}, {"frequency_cm-1": 462, "symmetry": "A2", "relative_intensity": null, "raman_active": true, "kinetic_energy": "N 89%"}, {"frequency_cm-1": 467, "symmetry": "B2 (∥ b)", "relative_intensity": 2, "raman_active": true, "kinetic_energy": "N 81%"}, {"frequency_cm-1": 468, "symmetry": "B1 (∥ a)", "relative_intensity": 9, "raman_active": true, "kinetic_energy": "N 88%"}, {"frequency_cm-1": 472, "symmetry": "A1 (∥ c)", "relative_intensity": 11, "raman_active": true, "kinetic_energy": "N 90%"}, {"frequency_cm-1": 502, "symmetry": "B1 (∥ a)", "relative_intensity": 8, "raman_active": true, "kinetic_energy": "N 92%"}, {"frequency_cm-1": 510, "symmetry": "A2", "relative_intensity": null, "raman_active": true, "kinetic_energy": "N 94%"}, {"frequency_cm-1": 541, "symmetry": "A1 (∥ c)", "relative_intensity": 1, "raman_active": true, "kinetic_energy": "N 82%"}, {"frequency_cm-1": 546, "symmetry": "B2 (∥ b)", "relative_intensity": 3, "raman_active": true, "kinetic_energy": "N 85%"}, {"frequency_cm-1": 625, "symmetry": "B1 (∥ a)", "relative_intensity": 100, "raman_active": true, "kinetic_energy": "N 80%, Mo 20%", "motion": "stretches Mo–N"}, {"frequency_cm-1": 687, "symmetry": "A2", "relative_intensity": null, "raman_active": true, "kinetic_energy": "N 81%, Mo 18%", "motion": "stretches Mo–N"}, {"frequency_cm-1": 687, "symmetry": "A1 (∥ c)", "relative_intensity": 2, "raman_active": true, "kinetic_energy": "N 83%, Mo 17%", "motion": "stretches Mo–N"}, {"frequency_cm-1": 729, "symmetry": "B2 (∥ b)", "relative_intensity": 44, "raman_active": true, "kinetic_energy": "N 87%", "motion": "stretches Mo–N"}, {"frequency_cm-1": 737, "symmetry": "A1 (∥ c)", "relative_intensity": 75, "raman_active": true, "kinetic_energy": "N 86%", "motion": "stretches Mo–N"}, {"frequency_cm-1": 765, "symmetry": "B2 (∥ b)", "relative_intensity": 24, "raman_active": true, "kinetic_energy": "N 86%", "motion": "stretches Mo–N"}, {"frequency_cm-1": 873, "symmetry": "A1 (∥ c)", "relative_intensity": 3, "raman_active": true, "kinetic_energy": "N 99%", "motion": "stretches Mo–N"}, {"frequency_cm-1": 883, "symmetry": "B2 (∥ b)", "relative_intensity": 8, "raman_active": true, "kinetic_energy": "N 97%", "motion": "stretches Mo–N"}]}, "ground_state": {"method": "r²SCAN", "program": "dft", "energy_above_hull_meV_per_atom": 35, "magnetic_order": "none"}, "notes_on_the_results": {"notes": ["The Born charges, as means over directions and each element's atoms, are 2.31 for Ca, 2.14 for Mg, 3.30 for Mo and −2.51 for N. A line's dipole needn't follow from the mean Born charges, since their principal values run from 1.47 to 2.69 for Mg and from −4.34 to −1.15 for N.", "The stiffness against its softest strain is too small, or too uncertain, to tell whether the structure is mechanically stable."]}, "run_times": {"this_property": ["r²SCAN DFPT Γ-point phonons, permittivity and Born charges with their ground state (16 atoms, 72 k-points, further k-points of its own for the field's response): 46 s on 16 vCPUs (Intel Xeon)."]}}